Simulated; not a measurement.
{"material": "amorphous Ta₁O₁.₈₂N₀.₄₅ on Si", "family": "amorphous insulators on silicon, germanium and other cubic channels", "design": {"channel": "Si", "host": "Ta", "guest": null, "share": 0.1, "nitrogen": 0.2}, "what": "one periodic stack of amorphous Ta₁O₁.₈₂N₀.₄₅ and Si(001), with two interfaces", "formula": "Ta34N18O74Si88", "method": "A stack is periodic, with two abrupt interfaces on Si(001), and has no native oxide, interlayer, hydrogen or fixed charge. The insulator has just enough extra anions to take the electrons of the faces' cut bonds. The insulator was melted and quenched between the faces by the learned potential PET-MAD, with every mass set to 25 u, under restraints that keep the channel whole, its back bonds free of anions, the anions apart and the film unpolarised. Then r²SCAN relaxed it for up to about eight steps at one k-point, with the channel's inner planes held, and lined up the two sides by the potentials at their atoms. The insulator's edges are medians over 6 cells of the glass alone, which PET-MAD quenched and r²SCAN relaxed. They are from PBE0 with 1/ε∞ of exact exchange, in one snapshot of PET-MAD's zero-point and 300 K vibrations. The channel's edges are HSE06's at r²SCAN's lattice, with the valence edge raised as spin–orbit coupling raises r²SCAN's. The code is our DFT code, but for the channel's lattice and spin–orbit shift and the glass's ε∞, which are VASP's.", "check_against_measurements": {"summary": "This method failed its check, against internal photoemission from one group on 12 channels and photoemission from seven groups on silicon. Between channels, a change in the insulator's conduction edge over the channel's valence edge was 0.68 eV off (root mean square), where 0.5 was allowed and predicting no change gives 0.70. A change of insulator was 0.69 eV off for electrons, against 0.64, and 0.87 for holes, against 0.92. Without silica, both were about twice as far off as predicting no change. Against internal photoemission, the conduction edges of insulators other than silica lay 0.5 eV too low on silicon, on average, and 0.5 eV too high on germanium. Barriers for holes were 0.7 eV too high on average, and Al₂O₃'s and HfO₂'s on silicon 0.9 to 2.3 eV too high. Nine of the alloy channels weren't compared, SiGe among them. The channel's gap, which the barrier for electrons subtracts, is unchecked, as are the density, the permittivity and the bonds.", "properties": {}}, "caveats": ["The potential feels no long-range field, and it sets where the ions near the interface end up, and so the interface's dipole. Melting eight pairs again in r²SCAN moved their mean barriers by up to 0.7 eV, and the standard errors leave that out.", "A stack has a gap if r²SCAN gives it over 0.3 eV at its one k-point. The others are averaged in, and the mean is unsound if they are the majority.", "By our own rule, a cell is partly crystallised if its cations' strongest Bragg peak is over half a perfect crystal's. Glassy ones have 0.15 to 0.4 of it, and some lie between.", "The hybrid's gaps of these glasses can miss those of real films by about 2 eV either way. Silica's is 9.9 eV against a measured 8.9 (Afanas'ev and Stesmans, 2000)."], "against_photoemission": "This very pair wasn't compared. In the check's Ta₂O₅ on Si, the barrier for holes is 0.53 eV above one group's measured value. Nitrogen moves the valence edge, and this design may miss by another amount.", "this_stack": {"electron_barrier_ev": 0.409, "hole_barrier_ev": 2.65, "r2scan_gap_at_one_k_point_ev": 0.498}, "mean_of_all_stacks": {"electron_barrier_ev": 0.423, "hole_barrier_ev": 2.636, "percent_with_a_gap": 70.0}, "partly_crystallised": false, "strongest_bragg_peak_of_the_cations": 0.269, "mean_atom_of_the_channel_faces": {"bonds_to_insulator_anions": 2.0, "bonds_to_insulator_cations": 0.062, "bonds_along_the_face": 0.0, "share_with_under_four_bonds": 0.062}, "largest_force_left_ev_angstrom": 0.053, "quench_ps": 13.8, "structure_from_learned_potential": {"lattice_angstrom": [[10.88, 0.0, 0.0], [0.0, 10.88, 0.0], [0.0, 0.0, 32.756]], "sites_fractional": [["Si", 0.0221, 0.0087, 0.4154], ["Si", 0.2188, 0.2041, 0.4089], ["Si", 0.034, 0.5219, 0.422], ["Si", 0.2411, 0.7242, 0.4277], ["Si", 0.5451, 0.0224, 0.4163], ["Si", 0.7381, 0.2405, 0.418], ["Si", 0.5162, 0.5297, 0.4113], ["Si", 0.7285, 0.7304, 0.4198], ["Si", 0.1215, 0.3701, 0.3769], ["Si", 0.3873, 0.1197, 0.3765], ["Si", 0.1387, 0.8653, 0.3779], ["Si", 0.3729, 0.632, 0.3705], ["Si", 0.6309, 0.3797, 0.3747], ["Si", 0.8774, 0.1244, 0.3757], ["Si", 0.6377, 0.8749, 0.3729], ["Si", 0.8819, 0.6247, 0.3803], ["Si", 0.9981, 0.2485, 0.3331], ["Si", 0.2527, 0.9973, 0.3343], ["Si", 0.002, 0.7511, 0.3352], ["Si", 0.25, 0.4965, 0.333], ["Si", 0.5018, 0.2546, 0.3335], ["Si", 0.7561, 0.0025, 0.3319], ["Si", 0.5028, 0.7548, 0.3319], ["Si", 0.7573, 0.5038, 0.3341], ["Si", 0.125, 0.125, 0.2906], ["Si", 0.375, 0.375, 0.2906], ["Si", 0.125, 0.625, 0.2906], ["Si", 0.375, 0.875, 0.2906], ["Si", 0.625, 0.125, 0.2906], ["Si", 0.875, 0.375, 0.2906], ["Si", 0.625, 0.625, 0.2906], ["Si", 0.875, 0.875, 0.2906], ["Si", 0.0, 0.0, 0.2491], ["Si", 0.25, 0.25, 0.2491], ["Si", 0.0, 0.5, 0.2491], ["Si", 0.25, 0.75, 0.2491], ["Si", 0.5, 0.0, 0.2491], ["Si", 0.75, 0.25, 0.2491], ["Si", 0.5, 0.5, 0.2491], ["Si", 0.75, 0.75, 0.2491], ["Si", 0.125, 0.375, 0.2076], ["Si", 0.375, 0.125, 0.2076], ["Si", 0.125, 0.875, 0.2076], ["Si", 0.375, 0.625, 0.2076], ["Si", 0.625, 0.375, 0.2076], ["Si", 0.875, 0.125, 0.2076], ["Si", 0.625, 0.875, 0.2076], ["Si", 0.875, 0.625, 0.2076], ["Si", 0.0, 0.25, 0.1661], ["Si", 0.25, 0.0, 0.1661], ["Si", 0.0, 0.75, 0.1661], ["Si", 0.25, 0.5, 0.1661], ["Si", 0.5, 0.25, 0.1661], ["Si", 0.75, 0.0, 0.1661], ["Si", 0.5, 0.75, 0.1661], ["Si", 0.75, 0.5, 0.1661], ["Si", 0.125, 0.125, 0.1246], ["Si", 0.375, 0.375, 0.1246], ["Si", 0.125, 0.625, 0.1246], ["Si", 0.375, 0.875, 0.1246], ["Si", 0.625, 0.125, 0.1246], ["Si", 0.875, 0.375, 0.1246], ["Si", 0.625, 0.625, 0.1246], ["Si", 0.875, 0.875, 0.1246], ["Si", 0.995, 0.9986, 0.0828], ["Si", 0.2515, 0.2505, 0.083], ["Si", 0.9956, 0.4996, 0.0841], ["Si", 0.2477, 0.7538, 0.0828], ["Si", 0.495, 0.0003, 0.0829], ["Si", 0.7477, 0.2513, 0.0816], ["Si", 0.4982, 0.4963, 0.0827], ["Si", 0.7489, 0.7517, 0.0824], ["Si", 0.1178, 0.3717, 0.0439], ["Si", 0.368, 0.1203, 0.0403], ["Si", 0.1166, 0.8731, 0.0408], ["Si", 0.3676, 0.6201, 0.043], ["Si", 0.6146, 0.3675, 0.0389], ["Si", 0.8661, 0.1175, 0.0403], ["Si", 0.6168, 0.8738, 0.0414], ["Si", 0.8694, 0.6191, 0.0419], ["Si", 0.0129, 0.2275, 0.0031], ["Si", 0.2168, 0.02, 0.9999], ["Si", 0.0139, 0.7213, 0.0009], ["Si", 0.2196, 0.5153, 0.0033], ["Si", 0.5106, 0.2175, 0.9965], ["Si", 0.7199, 0.0117, 0.998], ["Si", 0.5113, 0.7237, 0.0031], ["Si", 0.7217, 0.5156, 0.001], ["O", 0.9444, 0.7669, 0.9595], ["O", 0.4478, 0.453, 0.4487], ["O", 0.4234, 0.9357, 0.8848], ["O", 0.2969, 0.543, 0.7932], ["Ta", 0.8657, 0.8728, 0.5033], ["Ta", 0.3432, 0.1625, 0.5512], ["O", 0.959, 0.0058, 0.5363], ["N", 0.2165, 0.4696, 0.8846], ["Ta", 0.1301, 0.5172, 0.7813], ["O", 0.7404, 0.3328, 0.8845], ["N", 0.1312, 0.1099, 0.4373], ["Ta", 0.5529, 0.4248, 0.593], ["O", 0.4785, 0.4203, 0.6475], ["O", 0.9883, 0.2773, 0.8854], ["O", 0.3809, 0.2443, 0.4944], ["O", 0.6366, 0.2874, 0.7959], ["O", 0.0208, 0.2516, 0.5846], ["Ta", 0.8757, 0.3261, 0.6108], ["Ta", 0.9094, 0.3721, 0.4969], ["Ta", 0.605, 0.6089, 0.7347], ["O", 0.2939, 0.6966, 0.629], ["N", 0.4236, 0.6661, 0.8718], ["O", 0.6204, 0.1185, 0.985], ["N", 0.27, 0.9488, 0.9585], ["N", 0.2952, 0.1485, 0.6068], ["O", 0.8466, 0.858, 0.7231], ["O", 0.0388, 0.6196, 0.745], ["O", 0.9482, 0.2956, 0.9642], ["Ta", 0.61, 0.2734, 0.8511], ["Ta", 0.3827, 0.4138, 0.4994], ["O", 0.0812, 0.5167, 0.5604], ["O", 0.472, 0.5906, 0.5977], ["O", 0.1524, 0.7488, 0.4699], ["O", 0.8059, 0.9675, 0.7935], ["N", 0.9642, 0.962, 0.4619], ["N", 0.7365, 0.8049, 0.4672], ["O", 0.2505, 0.5243, 0.4994], ["Ta", 0.5661, 0.2589, 0.7385], ["N", 0.6018, 0.6422, 0.4355], ["O", 0.0694, 0.9677, 0.8386], ["N", 0.2577, 0.4152, 0.6318], ["O", 0.4919, 0.2679, 0.5867], ["O", 0.7023, 0.7111, 0.9077], ["O", 0.1191, 0.6189, 0.9878], ["Ta", 0.5749, 0.9393, 0.5645], ["O", 0.7144, 0.42, 0.6108], ["O", 0.7793, 0.603, 0.7303], ["Ta", 0.8786, 0.3792, 0.919], ["Ta", 0.4043, 0.6773, 0.8141], ["N", 0.2364, 0.2422, 0.6893], ["O", 0.9605, 0.5219, 0.9052], ["N", 0.0001, 0.4014, 0.6452], ["O", 0.2675, 0.3355, 0.5504], ["O", 0.2186, 0.0641, 0.5256], ["Ta", 0.3636, 0.2534, 0.6466], ["O", 0.2769, 0.4438, 0.9646], ["O", 0.7674, 0.9377, 0.9576], ["O", 0.6236, 0.7855, 0.7464], ["O", 0.6333, 0.0306, 0.6102], ["Ta", 0.9121, 0.8818, 0.8292], ["O", 0.4915, 0.6334, 0.6915], ["O", 0.7309, 0.9187, 0.5404], ["O", 0.5016, 0.4865, 0.9278], ["O", 0.7715, 0.4626, 0.9576], ["Ta", 0.8321, 0.821, 0.9176], ["O", 0.8475, 0.3729, 0.5508], ["O", 0.8016, 0.2001, 0.6415], ["Ta", 0.1747, 0.9305, 0.7934], ["O", 0.2553, 0.2391, 0.8986], ["Ta", 0.3294, 0.8415, 0.9212], ["Ta", 0.8971, 0.7206, 0.7514], ["O", 0.4468, 0.2628, 0.9544], ["N", 0.4029, 0.2438, 0.7563], ["O", 0.9514, 0.7593, 0.8782], ["O", 0.7055, 0.1368, 0.7244], ["O", 0.2359, 0.7229, 0.5478], ["N", 0.5123, 0.7762, 0.5323], ["O", 0.284, 0.7931, 0.7917], ["Ta", 0.6926, 0.9477, 0.7446], ["O", 0.4846, 0.0589, 0.5394], ["O", 0.6487, 0.9479, 0.6868], ["O", 0.1664, 0.5942, 0.4171], ["N", 0.8027, 0.3092, 0.4588], ["O", 0.0489, 0.4367, 0.8242], ["O", 0.6359, 0.1337, 0.4309], ["Ta", 0.2331, 0.2232, 0.7534], ["O", 0.5622, 0.0213, 0.777], ["O", 0.4443, 0.8729, 0.601], ["O", 0.4652, 0.3443, 0.8667], ["O", 0.3741, 0.7387, 0.454], ["Ta", 0.5355, 0.7802, 0.4733], ["N", 0.1253, 0.3744, 0.7445], ["Ta", 0.3554, 0.3717, 0.9179], ["O", 0.961, 0.7388, 0.5217], ["Ta", 0.6597, 0.104, 0.6629], ["O", 0.0299, 0.2479, 0.5017], ["O", 0.3198, 0.0201, 0.8169], ["O", 0.6235, 0.627, 0.988], ["Ta", 0.14, 0.3165, 0.8611], ["O", 0.1127, 0.6585, 0.8272], ["O", 0.5939, 0.4257, 0.7272], ["Ta", 0.1016, 0.6124, 0.8802], ["Ta", 0.1099, 0.6391, 0.5117], ["O", 0.1916, 0.7345, 0.9076], ["O", 0.5125, 0.4549, 0.535], ["O", 0.5354, 0.5927, 0.7871], ["Ta", 0.1414, 0.3956, 0.6835], ["O", 0.0272, 0.8444, 0.7767], ["N", 0.454, 0.7518, 0.9545], ["O", 0.5093, 0.947, 0.4581], ["O", 0.5832, 0.1078, 0.8576], ["Ta", 0.0646, 0.0791, 0.4988], ["Ta", 0.5362, 0.6453, 0.9147], ["Ta", 0.3626, 0.5668, 0.6567], ["O", 0.2426, 0.5426, 0.6974], ["Ta", 0.3853, 0.7317, 0.5752], ["O", 0.8439, 0.7275, 0.8054], ["Ta", 0.1385, 0.3803, 0.5874], ["Ta", 0.4802, 0.9846, 0.8294], ["N", 0.0013, 0.5146, 0.4742], ["O", 0.1761, 0.0519, 0.7528], ["O", 0.5122, 0.8214, 0.8181], ["O", 0.8188, 0.9432, 0.8759], ["O", 0.1925, 0.241, 0.8125], ["O", 0.1161, 0.1283, 0.988], ["N", 0.5174, 0.195, 0.6779]]}, "structure_after_r2scan": {"lattice_angstrom": [[10.88, 0.0, 0.0], [0.0, 10.88, 0.0], [0.0, 0.0, 32.756]], "sites_fractional": [["Si", 0.0173, 0.0115, 0.4138], ["Si", 0.2174, 0.2039, 0.4067], ["Si", 0.032, 0.5239, 0.4199], ["Si", 0.2416, 0.7265, 0.4227], ["Si", 0.5468, 0.0271, 0.4144], ["Si", 0.7395, 0.2454, 0.4161], ["Si", 0.5176, 0.5347, 0.409], ["Si", 0.7273, 0.7349, 0.4189], ["Si", 0.1218, 0.3718, 0.3754], ["Si", 0.3891, 0.1221, 0.3754], ["Si", 0.1344, 0.8685, 0.3777], ["Si", 0.3723, 0.6359, 0.3702], ["Si", 0.6312, 0.3834, 0.3741], ["Si", 0.8767, 0.1282, 0.3748], ["Si", 0.6375, 0.8771, 0.372], ["Si", 0.8793, 0.6263, 0.3796], ["Si", 0.9987, 0.2489, 0.332], ["Si", 0.2516, 0.9981, 0.334], ["Si", 0.0019, 0.7514, 0.3346], ["Si", 0.2512, 0.4982, 0.3324], ["Si", 0.5034, 0.2566, 0.3327], ["Si", 0.7567, 0.0042, 0.3312], ["Si", 0.5037, 0.7557, 0.3311], ["Si", 0.7574, 0.5048, 0.3331], ["Si", 0.125, 0.125, 0.2906], ["Si", 0.375, 0.375, 0.2906], ["Si", 0.125, 0.625, 0.2906], ["Si", 0.375, 0.875, 0.2906], ["Si", 0.625, 0.125, 0.2906], ["Si", 0.875, 0.375, 0.2906], ["Si", 0.625, 0.625, 0.2906], ["Si", 0.875, 0.875, 0.2906], ["Si", 0.0, 0.0, 0.2491], ["Si", 0.25, 0.25, 0.2491], ["Si", 0.0, 0.5, 0.2491], ["Si", 0.25, 0.75, 0.2491], ["Si", 0.5, 0.0, 0.2491], ["Si", 0.75, 0.25, 0.2491], ["Si", 0.5, 0.5, 0.2491], ["Si", 0.75, 0.75, 0.2491], ["Si", 0.125, 0.375, 0.2076], ["Si", 0.375, 0.125, 0.2076], ["Si", 0.125, 0.875, 0.2076], ["Si", 0.375, 0.625, 0.2076], ["Si", 0.625, 0.375, 0.2076], ["Si", 0.875, 0.125, 0.2076], ["Si", 0.625, 0.875, 0.2076], ["Si", 0.875, 0.625, 0.2076], ["Si", 0.0, 0.25, 0.1661], ["Si", 0.25, 0.0, 0.1661], ["Si", 0.0, 0.75, 0.1661], ["Si", 0.25, 0.5, 0.1661], ["Si", 0.5, 0.25, 0.1661], ["Si", 0.75, 0.0, 0.1661], ["Si", 0.5, 0.75, 0.1661], ["Si", 0.75, 0.5, 0.1661], ["Si", 0.125, 0.125, 0.1246], ["Si", 0.375, 0.375, 0.1246], ["Si", 0.125, 0.625, 0.1246], ["Si", 0.375, 0.875, 0.1246], ["Si", 0.625, 0.125, 0.1246], ["Si", 0.875, 0.375, 0.1246], ["Si", 0.625, 0.625, 0.1246], ["Si", 0.875, 0.875, 0.1246], ["Si", 0.9953, 0.999, 0.0824], ["Si", 0.2516, 0.2511, 0.0828], ["Si", 0.9958, 0.4999, 0.0837], ["Si", 0.2483, 0.7537, 0.0825], ["Si", 0.4954, 0.0009, 0.0825], ["Si", 0.748, 0.2519, 0.0814], ["Si", 0.4983, 0.4971, 0.0822], ["Si", 0.7491, 0.7523, 0.0823], ["Si", 0.1192, 0.3732, 0.0431], ["Si", 0.37, 0.1232, 0.0396], ["Si", 0.1189, 0.8749, 0.0401], ["Si", 0.3696, 0.6224, 0.0418], ["Si", 0.617, 0.3705, 0.0379], ["Si", 0.868, 0.1206, 0.0396], ["Si", 0.6199, 0.8767, 0.0406], ["Si", 0.8709, 0.6221, 0.041], ["Si", 0.0152, 0.2297, 0.002], ["Si", 0.2187, 0.0234, 0.9995], ["Si", 0.0171, 0.7234, 0.0003], ["Si", 0.2211, 0.5171, 0.0027], ["Si", 0.5134, 0.2206, 0.996], ["Si", 0.7222, 0.0161, 0.9973], ["Si", 0.5145, 0.7275, 0.0022], ["Si", 0.7244, 0.5192, 0.9998], ["O", 0.9517, 0.7711, 0.9579], ["O", 0.4466, 0.4569, 0.4455], ["O", 0.4201, 0.9467, 0.8812], ["O", 0.3052, 0.5605, 0.7899], ["Ta", 0.8639, 0.8765, 0.5021], ["Ta", 0.3487, 0.1815, 0.5456], ["O", 0.9688, 0.0036, 0.535], ["N", 0.222, 0.4795, 0.8824], ["Ta", 0.1377, 0.5333, 0.7796], ["O", 0.7494, 0.3412, 0.8824], ["N", 0.1315, 0.1088, 0.435], ["Ta", 0.5563, 0.4478, 0.5908], ["O", 0.4812, 0.4404, 0.6456], ["O", 0.997, 0.2872, 0.8829], ["O", 0.3919, 0.2575, 0.4927], ["O", 0.641, 0.3018, 0.7938], ["O", 0.0149, 0.2617, 0.5831], ["Ta", 0.8762, 0.3455, 0.6083], ["Ta", 0.9097, 0.3762, 0.4953], ["Ta", 0.6113, 0.6254, 0.7325], ["O", 0.2981, 0.7236, 0.6295], ["N", 0.4387, 0.677, 0.8701], ["O", 0.6219, 0.1213, 0.9829], ["N", 0.2744, 0.9555, 0.9572], ["N", 0.2765, 0.2005, 0.6006], ["O", 0.8515, 0.875, 0.7209], ["O", 0.0405, 0.6293, 0.743], ["O", 0.9528, 0.2971, 0.9621], ["Ta", 0.6175, 0.2846, 0.8493], ["Ta", 0.3885, 0.4314, 0.4979], ["O", 0.0887, 0.509, 0.5569], ["O", 0.464, 0.6077, 0.596], ["O", 0.1511, 0.7467, 0.4667], ["O", 0.8154, 0.9836, 0.7916], ["N", 0.9596, 0.9665, 0.4604], ["N", 0.7364, 0.8105, 0.4657], ["O", 0.2604, 0.5442, 0.4969], ["Ta", 0.5728, 0.2766, 0.7369], ["N", 0.5995, 0.6487, 0.4341], ["O", 0.076, 0.9836, 0.8349], ["N", 0.2602, 0.4389, 0.63], ["O", 0.4945, 0.2895, 0.5847], ["O", 0.7112, 0.7192, 0.9069], ["O", 0.1209, 0.6203, 0.9861], ["Ta", 0.574, 0.9534, 0.5625], ["O", 0.7182, 0.449, 0.6084], ["O", 0.7846, 0.6216, 0.7273], ["Ta", 0.8856, 0.3863, 0.9177], ["Ta", 0.4133, 0.6918, 0.8127], ["N", 0.2426, 0.2628, 0.6865], ["O", 0.9651, 0.531, 0.9034], ["N", 0.006, 0.415, 0.643], ["O", 0.2725, 0.3551, 0.5436], ["O", 0.2281, 0.0783, 0.5225], ["Ta", 0.3662, 0.2804, 0.643], ["O", 0.277, 0.4463, 0.9632], ["O", 0.7728, 0.945, 0.9564], ["O", 0.6294, 0.8024, 0.7443], ["O", 0.6315, 0.0401, 0.6093], ["Ta", 0.9181, 0.8977, 0.8282], ["O", 0.4956, 0.6501, 0.6901], ["O", 0.7305, 0.93, 0.5386], ["O", 0.5027, 0.4943, 0.927], ["O", 0.7772, 0.4689, 0.9561], ["Ta", 0.8401, 0.8295, 0.9169], ["O", 0.8424, 0.3813, 0.5487], ["O", 0.7971, 0.2209, 0.638], ["Ta", 0.1806, 0.9457, 0.7898], ["O", 0.2641, 0.2483, 0.8942], ["Ta", 0.3355, 0.8505, 0.9201], ["Ta", 0.9036, 0.7382, 0.7494], ["O", 0.4496, 0.2672, 0.9534], ["N", 0.4091, 0.2622, 0.7535], ["O", 0.9591, 0.7721, 0.8758], ["O", 0.7098, 0.1552, 0.7214], ["O", 0.2264, 0.7348, 0.5474], ["N", 0.5071, 0.7901, 0.5311], ["O", 0.2897, 0.8079, 0.7913], ["Ta", 0.6974, 0.9643, 0.7424], ["O", 0.4931, 0.0795, 0.5376], ["O", 0.6486, 0.9647, 0.6857], ["O", 0.1615, 0.5972, 0.4132], ["N", 0.8044, 0.3184, 0.4563], ["O", 0.0579, 0.4457, 0.8212], ["O", 0.6388, 0.1373, 0.429], ["Ta", 0.2392, 0.2365, 0.7504], ["O", 0.5693, 0.0368, 0.7752], ["O", 0.4325, 0.8993, 0.5962], ["O", 0.4738, 0.355, 0.8656], ["O", 0.371, 0.7511, 0.4522], ["Ta", 0.5298, 0.7879, 0.4714], ["N", 0.1341, 0.389, 0.7426], ["Ta", 0.3613, 0.3782, 0.9173], ["O", 0.9589, 0.74, 0.5195], ["Ta", 0.6602, 0.121, 0.6605], ["O", 0.026, 0.2464, 0.4995], ["O", 0.3277, 0.0389, 0.8115], ["O", 0.6252, 0.6301, 0.9856], ["Ta", 0.1469, 0.326, 0.8583], ["O", 0.117, 0.6674, 0.8257], ["O", 0.6008, 0.442, 0.7249], ["Ta", 0.1068, 0.6216, 0.8791], ["Ta", 0.1089, 0.6429, 0.5094], ["O", 0.1998, 0.7425, 0.9056], ["O", 0.5191, 0.4783, 0.5326], ["O", 0.5442, 0.6088, 0.7853], ["Ta", 0.1459, 0.4165, 0.6821], ["O", 0.0363, 0.8564, 0.7731], ["N", 0.4602, 0.761, 0.953], ["O", 0.5099, 0.9551, 0.4569], ["O", 0.5896, 0.1187, 0.8554], ["Ta", 0.0676, 0.0802, 0.4967], ["Ta", 0.5453, 0.6526, 0.9147], ["Ta", 0.3645, 0.5893, 0.6548], ["O", 0.2423, 0.5655, 0.6952], ["Ta", 0.3769, 0.7515, 0.5733], ["O", 0.8497, 0.7444, 0.8031], ["Ta", 0.1481, 0.3753, 0.586], ["Ta", 0.4834, 0.9985, 0.8278], ["N", 0.0055, 0.516, 0.4725], ["O", 0.181, 0.0654, 0.7482], ["O", 0.519, 0.8364, 0.8153], ["O", 0.8266, 0.9538, 0.8747], ["O", 0.1985, 0.2518, 0.8088], ["O", 0.1177, 0.1301, 0.9862], ["N", 0.5188, 0.2134, 0.6743]]}, "definitions": "The barrier for holes is the channel's valence edge less the insulator's, and that for electrons is the insulator's conduction edge less the channel's. By our own rule, the glass's valence edge passes over one filled level for every 20 anions, which in oxides usually puts it 0.2 to 0.7 eV under the highest, and with nitrogen can put it further. Its conduction edge passes over up to as many empty levels that are spread over fewer than ten atoms.", "run_times": ["r²SCAN and HSE06 on the channel's crystal in our DFT code (8 atoms): 26 s on 16 vCPUs (Intel Xeon).", "melt, quench and vibrations of the glass with PET-MAD, 6 runs (98 atoms): 875 to 1,927 s each on 4 vCPUs (AMD EPYC, Intel Xeon).", "r²SCAN relaxation of the glass in our DFT code, 6 runs (98 atoms): 231 to 606 s each on 16 vCPUs (AMD EPYC, Intel Xeon).", "levels of the glass in our DFT code, once with HSE06 and twice with dielectric-dependent PBE0, 6 runs (98 atoms): 158 to 317 s each on 16 vCPUs (AMD EPYC).", "melt and quench of the insulator on the channel with PET-MAD, 10 runs (214 atoms): 922 to 1,298 s each on 16 vCPUs (AMD EPYC).", "r²SCAN relaxation of the stack in our DFT code, 10 runs (214 atoms): 114 to 263 s each on 16 vCPUs (AMD EPYC, Intel Xeon)."]}